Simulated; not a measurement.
{"formula": "TlH2PO4", "space_group": "P2_1/c", "property": "surface energy and band edges", "of": {"face": "(1 0 0)", "termination": "half a plane of H, with O at 0.77 Å beneath it as cut"}, "method": {"name": "r²SCAN on a slab, with HSE06 for the band edges that are marked so", "program": "dft", "known_error": "In our tests on ten faces, ionisation energies were on average 0.4 eV off in HSE06 and 0.8 in r²SCAN, and up to 1.1 and 1.7 too low (MgO), and seven faces' affinities 0.3 and 0.4 eV off on average, and up to 0.9 and 1.2; the surface energy is untested."}, "notes": ["The band edges are the crystal's own, and leave out the face's states in the gap.", "The cut leaves half of one plane on each side, and a face that ends in a whole plane can have very different values.", "The cut breaks 12.6 Tl–O (2.91 to 3.00 Å) and 3.2 H–O (1.20 Å) bonds per nm², for the two new faces together.", "The slab is bare and stoichiometric. A learned potential (PET-OMat) chose its cut and starting positions, from which r²SCAN relaxed it, with its middle held. A reconstruction may have been missed.", "The remaining notes are on the crystal's structure and ground state.", "The gap in r²SCAN is typically 20 to 30% too narrow, by our tests.", "With spin–orbit coupling a gap in r²SCAN is usually too narrow, so it needn't be nearer the real one than the gap without."], "caution": "Some of these results are doubtful; see the notes after them.", "structure": {"cell": {"a": 6.49, "b": 4.51, "c": 14.058, "beta": 92.95}, "sites": [["Tl", "4e", 0.231, 0.0166, 0.3712], ["H", "2a", 0, 0, 0], ["H", "2b", 0.5, 0, 0], ["H", "4e", 0.2634, 0.5264, 0.1827], ["P", "4e", 0.2642, 0.5155, 0.6207], ["O", "4e", 0.1182, 0.6589, 0.5438], ["O", "4e", 0.162, 0.2275, 0.1761], ["O", "4e", 0.3341, 0.7287, 0.192], ["O", "4e", 0.4599, 0.102, 0.0755]], "relaxed_in": "r²SCAN", "starting_structure": "a calculated one from the Materials Project", "slab": {"atoms": 96, "thickness_A": 19.4, "surface_cell": {"a": 4.51, "b": 14.06, "gamma": 90.0}}}, "values": {"surface_energy_J_per_m2": 0.25, "ionisation_energy_eV": 6.66, "electron_affinity_eV": 1.94, "ionisation_energy_hse06_eV": 7.15, "electron_affinity_hse06_eV": 1.63, "gap_at_face_eV": 4.43, "empty_surface_states_below_conduction_bottom_eV": 0.29, "tensile_surface_stress_averaged_over_directions_N_per_m": 0.1, "outer_atoms_move_out_from_slab_middle_A": {"H": 0.09}}, "ground_state": {"method": "r²SCAN", "program": "dft", "energy_above_hull_meV_per_atom": 6, "magnetic_order": "none"}, "notes_on_the_results": {"notes": ["Relaxing forms new H–O bonds of 1.03 Å in place of severed ones.", "Relaxed in a learned potential, the crystal itself gains a little by distorting, which may have lowered this surface energy by up to 0.02 J/m².", "The values leave out spin–orbit coupling, which takes the crystal's gap from 4.72 to 4.46 eV, and can move both band edges.", "Another cut of this face gives 0.17 J/m², as the mean of its two sides.", "The remaining notes are on the crystal's structure and ground state.", "The crystal lies 6 meV per atom above another structure of this formula, a measured one (COD 2103432) in space group P-1."]}, "run_times": {"this_property": ["The learned potential PET-OMat, first guess at the structure, which DFT may not use (32 atoms): 10 s on 4 vCPUs (AMD EPYC).", "The learned potential PET-OMat, screening and relaxations of candidate slabs, 3 runs (at most 128 atoms): from 4.6 min (1 face) to 22 min (14 faces) on 16 vCPUs (AMD EPYC), summing to 36 min.", "r²SCAN relaxation in a fixed cell, 8 runs (cell with vacuum): from 22 s (64 atoms, 12 k-points, 8 steps) to 2.8 min (192 atoms, 4 k-points, 10 steps) on 16 vCPUs, summing to 12 min.", "r²SCAN single point, 15 runs: from 8 s (32 atoms, 40 k-points) to 3.2 min (192 atoms, 6 k-points, cell with vacuum) on 16 vCPUs (Intel Xeon), summing to 14 min.", "r²SCAN single point, 2 runs (cell with vacuum): 21 s (32 atoms, 6 k-points) and 36 s (64 atoms, 3 k-points) on 4 vCPUs (Intel Xeon).", "r²SCAN single point with band energies, 4 runs (cell with vacuum): from 64 s (64 atoms, 20 k-points, bands at 22 k-points) to 5.8 min (192 atoms, 6 k-points, bands at 12 k-points) on 16 vCPUs (Intel Xeon), summing to 11 min.", "r²SCAN single point with band energies, 2 runs (32 atoms, bands at 1 k-point): 16 s (12 k-points) and 24 s (30 k-points) on 4 vCPUs (Intel Xeon).", "HSE06 single point with band energies (32 atoms, 12 k-points, bands at 3 k-points): 22 s on 16 vCPUs (Intel Xeon).", "HSE06 single point, 4 runs (cell with vacuum): from 34 s (32 atoms, 6 k-points) to 2.6 min (128 atoms, 2 k-points) on 16 vCPUs (Intel Xeon), summing to 5.7 min.", "Together these used 21 vCPU-hours.", "These runs were for 4 cuts of its faces together."]}}